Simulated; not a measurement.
{"formula": "Ni3P", "space_group": "I-4", "property": "the elastic constants, and the bulk, shear and Young's moduli", "method": {"name": "small strains, starting from the crystal as relaxed in PBE+U (U = 6.2 eV on Ni)", "program": "our DFT code", "run_in": "PBE+U", "as_run": ["Our DFT code strained the relaxed crystal, in PBE+U."], "in_general": "The cell is strained slightly along each independent direction, its atoms are relaxed, and the elastic constants are read from the stresses, in the ground state's own method and magnetic order. The moduli are Hill's means for a dense polycrystal at 0 K. They say how a perfect crystal gives at first, and nothing of when it yields or breaks. Our DFT code, VASP or ABINIT gives the forces and stresses, and our own scripts fit the constants to them. Outside our DFT code they also relax the atoms, and they correct VASP's stress for its cutoff."}, "notes": ["Our DFT code strained the relaxed crystal, in PBE+U."], "structure": {"cell": {"a": 9.081, "c": 4.472}, "sites": [["Ni", "8g", 0.0337, 0.1364, 0.2294], ["Ni", "8g", 0.0812, 0.6128, 0.03], ["Ni", "8g", 0.1636, 0.7185, 0.5215], ["P", "8g", 0.0556, 0.2028, 0.7273]], "relaxed_in": "PBE+U (U = 6.2 eV on Ni)", "starting_structure": "a measured one from the Crystallography Open Database"}, "values": {"bulk_modulus_in_GPa": 165, "shear_modulus_in_GPa": 49, "Young's_modulus_in_GPa": 133}, "notes_on_the_results": {"notes": ["Elastic constants in GPa (atoms relaxed under strains of about 2%, x along a and y in the plane of a and b): C₁₁ = 228, C₁₂ = 135, C₁₃ = 129, C₃₃ = 238, C₄₄ = 40.6, C₆₆ = 67.0, C₁₆ = −2.5.", "A polycrystal, by Hill's mean: bulk modulus 165 GPa, shear modulus 48.8 GPa, Young's modulus 133 GPa, Poisson's ratio 0.36."]}, "run_times": {"this_calculation": ["Our DFT code, PBE+U relaxation in a fixed cell for the elastic constants, 3 runs (32 atoms, 250 k-points, spin-polarised): from 16 min (3 steps) to 3.1 h (6 steps) on 16 vCPUs (AMD EPYC), summing to 4.8 h.", "Our DFT code, PBE+U relaxation in a fixed cell for the elastic constants, 2 runs (32 atoms, 250 k-points, spin-polarised, 6 steps): 2.3 to 4.9 h each on 32 vCPUs.", "Our DFT code, PBE+U relaxation in a fixed cell for the elastic constants, with its SCF unconverged, 2 runs (32 atoms, 250 k-points, spin-polarised): 24 to 25 min each on 32 vCPUs (AMD EPYC).", "Together these used 332 vCPU-hours."]}}